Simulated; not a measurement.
{"formula": "LaTl2Sn", "space_group": "P4/mmm", "property": "plasma frequency and Fermi velocity", "method": {"name": "r²SCAN", "program": "The DFT code and BoltzTraP2 26.3.1", "known_error": "In our tests on 28 metals, its plasma frequencies missed the measured ones by 13% in the median and were mostly too high, most of all in the magnets Fe and FeSn, at 1.7 and 2.6 times the measured."}, "notes": ["BoltzTraP2 interpolated the bands from 1100 irreducible k-points. The sums over the Fermi surface are at 300 K, without spin–orbit coupling. The plasma frequency is Drude's, unscreened. All electrons are taken to have one mean free path λ, which isn't calculated. Correlations that make electrons heavier are left out."], "values": {"plasma_frequency_eV": 6.21, "rms_fermi_velocity_1e5_m_per_s": 8.58, "resistivity_times_mean_free_path_1e-16_ohm_m2": 12.0, "lowest_plasma_frequency_eV": 6.0, "highest_plasma_frequency_eV": 6.62, "resistivity_times_mean_free_path_along_best_axis_1e-16_ohm_m2": 10.8, "resistivity_times_mean_free_path_along_worst_axis_1e-16_ohm_m2": 12.8}, "structure": {"cell": {"a": 4.789, "c": 4.976}, "sites": [["La", "1a", 0, 0, 0], ["Tl", "2e", 0, 0.5, 0.5], ["Sn", "1c", 0.5, 0.5, 0]], "relaxed_in": "r²SCAN", "starting_structure": "a calculated one from the Alexandria database"}, "ground_state": {"method": "r²SCAN", "program": "dft", "energy_above_hull_meV_per_atom": 2, "magnetic_order": "none"}, "notes_on_the_results": {"notes": ["The plasma frequency is 6.00 eV in the ab plane and 6.62 along c, with a root mean square of 6.21. On their own k-mesh, these sums have 0.57 states per eV and atom at the Fermi level.", "The resistivity times λ is 12.8 × 10⁻¹⁶ Ω m² in the ab plane and 10.8 along c, with a harmonic mean of 12.0."]}, "run_times": {"this_property": ["r²SCAN single point with band energies, 6 runs (4 atoms, 360 k-points): from 10 s (bands at 75 k-points) to 23 s (bands at 320 k-points) on 4 vCPUs (Intel Xeon), summing to 98 s.", "r²SCAN single point with band energies (4 atoms, 360 k-points, bands at 1,100 k-points): 8 s on 16 vCPUs (Intel Xeon).", "BoltzTraP2, band interpolation and Boltzmann transport, 4 runs (4 atoms, 4 bands): from 8 s (180 irreducible k-points) to 15 s (1,100 irreducible k-points) on 4 vCPUs (AMD EPYC), summing to 45 s.", "Together these used 12 vCPU-minutes."]}}